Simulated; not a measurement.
{"formula": "SrCuRuO6", "space_group": "C2", "property": "refractive index and optical absorption", "method": {"name": "r²SCAN by independent particles, moved to HSE06's gap, without excitons, local fields, phonons or spin–orbit coupling", "program": "dft", "known_error": "Our tests don't cover a spectrum that fails its checks."}, "notes": ["Optical spectrum by independent particles, in the DFT code with r²SCAN, without excitons, local fields, phonons or spin–orbit coupling. Every transition is moved up by 1.00 eV, which makes the least direct gap 1.07 eV, as in HSE06. That is also its band gap.", "Coordinates of k are in the reciprocal axes of the conventional cell.", "The remaining notes are on the crystal's structure and ground state.", "r²SCAN can choose the wrong magnetic order, or give one to a crystal that really has none."], "caution": "Some of these results are doubtful; see the notes after them.", "structure": {"cell": {"a": 5.398, "b": 8.536, "c": 5.233, "beta": 94.99}, "sites": [["Sr", "2a", 0, 0, 0], ["Cu", "2b", 0, 0.6947, 0.5], ["Ru", "2b", 0, 0.3512, 0.5], ["O", "4c", 0.1151, 0.5367, 0.7014], ["O", "4c", 0.1596, 0.2449, 0.7494], ["O", "4c", 0.193, 0.8477, 0.6678]], "relaxed_in": "r²SCAN", "starting_structure": "a calculated one from the Alexandria database"}, "values": {"refractive_index_at_589_nm": null, "onset_of_direct_absorption_at_1_per_μm_eV": null}, "ground_state": {"method": "r²SCAN", "program": "dft", "energy_above_hull_meV_per_atom": 117, "magnetic_order": "ferromagnetic", "kind_of_order_is_decided_in_this_method": false}, "notes_on_the_results": {"notes": ["The unshifted direct gap is under 0.15 eV. The dipoles grow as one over that gap, and a shift doesn't shrink them, so the absorption near the edge can be far too high. So none of the figures in these notes is given as a value.", "The transition across r²SCAN's least direct gap, at the zone-boundary point k = (0, 1, 0), is weak: its Kane energy 2|p|²/m is 0.03 eV, as a mean over polarisations. No transition at that point up to 3.0 eV higher has a mean Kane energy of 1 eV.", "Averaged over polarisations, absorption reaches 1 per μm (10⁴ cm⁻¹) at 1.07 eV, which is at the band gap of 1.07 eV, and 10 per μm at 1.45 eV. At 589 nm (2.10 eV) it is 26 per μm.", "Some polarisation reaches 1 per μm at 1.07 eV, and at 1.29 eV all of them do, a spread of 0.21 eV. The first polarisation lies at 31° from c and the last along b, 90° apart.", "Up to 8 eV, the mean ε₂, smoothed by 0.1 eV, has 5 peaks, of which the lowest in energy and the most prominent are 3.5 at 1.5 eV, 10 at 2.6 eV, 6.5 at 4.9 eV and 5.1 at 7.3 eV.", "With the ions held, the mean permittivity is 8.53 in the static limit, for a long-wave index of 2.92 and a birefringence of 0.553. At 589 nm the mean refractive index is 3.46 (3.40 at 24° from a, 3.33 at 29° from c and 3.88 along b), with a birefringence of 0.557. That photon's energy lies above the direct gap, so the index there is the real part of a complex one, and can change fast with the wavelength. The mean index doesn't rise from 656 nm to 486, where it is 3.48 and 3.36, so it has no Abbe number.", "Sunlight (AM1.5G) offers 44.8 mA/cm² above the band gap of 1.07 eV, of which a film 500 nm thick on a mirror, with no reflection at its front, absorbs 44.5. With only the radiative loss of a perfect absorber with that gap, the film's efficiency would be 32.0%.", "The shift exceeds the gap that it corrects, so the strength of the absorption near the edge is uncertain. In a magnet one shift for all transitions is crude, and those within an ion's own shell, which colour many such crystals, are missing.", "HSE06 can hold up moments and open a false gap in a compound of a 4d or 5d metal that is really a metal, as many ruthenates and molybdates are.", "The remaining notes are on the crystal's structure and ground state.", "The magnetic order is undecided, since the lowest states are too close to rank with confidence.", "The gap depends on the order: in r²SCAN and on the same k-points, another state, with opposed spins and no net moment, has a gap of 0.32 eV.", "Without a U, the gap in r²SCAN of a compound with moments on an open d shell can be several times too narrow.", "The ground state leaves out spin–orbit coupling, which is strong on Ru, and can change or remove the moments, and with them the order and any gap."]}, "run_times": {"this_property": ["HSE06 single point with band energies (9 atoms, 63 k-points, bands at 8 k-points, spin-polarised): 39 s on 16 vCPUs (AMD EPYC).", "r²SCAN single point with independent-particle optics (9 atoms, 960 k-points, 480-point k-mesh for the optics, 78 bands, k·p interpolation between the k-points, spin-polarised): 46 s on 16 vCPUs (AMD EPYC).", "r²SCAN single point with independent-particle optics (9 atoms, 960 k-points, 1 k-point for the optics, 21 empty bands, spin-polarised): 84 s on 16 vCPUs (AMD EPYC).", "Together these used 45 vCPU-minutes."]}}